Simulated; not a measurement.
{"formula": "Tl6RuF12", "space_group": "P-1", "property": "Mössbauer parameters", "of": {"nucleus": "99Ru"}, "method": {"name": "r²SCAN", "program": "dft", "known_error": "In our tests its isomer shifts missed 11 measured ones by 0.06 mm/s on average, of a range of 1.9."}, "notes": ["The parameters are for atoms at rest. Velocities are for the γ ray of 89.4 keV. The coupling is eQVzz, for the excited level's tabulated quadrupole moment Q of +231 mb (Stone, IAEA, INDC(NDS)-0833, 2021).", "The hyperfine field rests on the calculated magnetic order, leaves out its orbital and dipolar parts, which can be as large, and isn't given as a value. In our tests on two oxides, with parallel spins, it was 0.9 and 2.9 times the measured one.", "The isomer shift is against Ru metal, from the density at the nucleus by a straight line that is fitted to the measured shifts of 11 sites. Four of those are complex ions, which we calculated in salts of our own choice. We haven't compared this nucleus's calculated couplings with measured ones.", "Spin–orbit coupling is left out, which can move the gradients at and beside Tl. In our tests it moved some heavy elements' by next to nothing, and Bi's in Bi₂Se₃ by over half.", "The gradients are those of the magnetic state, whose order, uneven filling of the orbitals or slight distortion can give a site a gradient or an asymmetry that the structure's symmetry forbids.", "The gradient at Ru depends on how its open d shell is filled, which spin–orbit coupling, left out here, can change. In our tests on four salts of Fe with nearly degenerate d orbitals, the splittings were mostly 1.6 to 3 times too large.", "The remaining notes are on the crystal's structure and ground state.", "The magnetic orders were compared without spin–orbit coupling, which is strong on Ru, and can change which is lowest.", "r²SCAN can choose the wrong magnetic order, or give one to a crystal that really has none."], "caution": "The crystal's structure or ground state is in some doubt; see the notes after the results.", "values": {"sites": {"Ru": {"isomer_shift_mm_per_s": -0.33, "quadrupole_coupling_mm_per_s": 1.36, "Vzz_1e21_V_per_m2": 17.6, "asymmetry": 0.38, "Vzz_axis": "towards a neighbouring F", "contact_hyperfine_field_T": null}}}, "structure": {"cell": {"a": 6.847, "b": 7.559, "c": 14.931, "alpha": 97.63, "beta": 103.19, "gamma": 97.88}, "sites": [["Tl", "2i", 0.0609, 0.3102, 0.3316], ["Tl", "2i", 0.1508, 0.3292, 0.8334], ["Tl", "2i", 0.1713, 0.8307, 0.436], ["Tl", "2i", 0.2075, 0.8786, 0.9463], ["Tl", "2i", 0.3012, 0.4915, 0.0953], ["Tl", "2i", 0.3882, 0.3417, 0.5936], ["Ru", "2i", 0.445, 0.0869, 0.2677], ["F", "2i", 0.0048, 0.2939, 0.9695], ["F", "2i", 0.0177, 0.3686, 0.1948], ["F", "2i", 0.0377, 0.1575, 0.4405], ["F", "2i", 0.1105, 0.4717, 0.6495], ["F", "2i", 0.1586, 0.0391, 0.2729], ["F", "2i", 0.2684, 0.8671, 0.7361], ["F", "2i", 0.2766, 0.4951, 0.4487], ["F", "2i", 0.3532, 0.6023, 0.9467], ["F", "2i", 0.3639, 0.1041, 0.1416], ["F", "2i", 0.4127, 0.34, 0.3023], ["F", "2i", 0.4588, 0.8341, 0.2392], ["F", "2i", 0.4783, 0.9241, 0.6028]], "relaxed_in": "r²SCAN", "starting_structure": "a calculated one from the Alexandria database"}, "ground_state": {"method": "r²SCAN", "program": "dft", "energy_above_hull_meV_per_atom": 43, "magnetic_order": "ferromagnetic", "kind_of_order_is_decided_in_this_method": false}, "notes_on_the_results": {"notes": ["At Ru the calculation gives a contact hyperfine field of −42.1 T, counted as positive along the crystal's net spin moment.", "By Löwdin's projections, Ru's d orbitals hold 5.86 electrons, and dxy + dx²−y² − (dxz + dyz)/2 − dz² is +0.65, with z along the axis of Vzz. These counts move charge from anions to cations, so they compare only between sites with like neighbours, and to about 0.03 electron. A positive imbalance makes Vzz more positive, but uneven p orbitals, which aren't counted, often outweigh it.", "The remaining notes are on the crystal's structure and ground state.", "The crystal's relaxation began in space group R-3 with 19 atoms in the primitive cell, and didn't keep that symmetry.", "The magnetic order is undecided, since the lowest states are too close to rank with confidence.", "Without a U, the gap in r²SCAN of a compound with moments on an open d shell can be several times too narrow."]}, "run_times": {"this_property": ["r²SCAN single point with electric field gradients (76 atoms, 128 k-points, spin-polarised): 36 min on 32 vCPUs (Intel Xeon).", "r²SCAN single point (76 atoms, 128 k-points, spin-polarised): 38 min on 32 vCPUs (Intel Xeon).", "Together these used 39 vCPU-hours."]}}